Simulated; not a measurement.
{"formula": "RbAgCoCl4", "space_group": "P2_1/m", "property": "magnetic ground state among collinear orders", "method": {"name": "r²SCAN+U+rVV10 (U = 2.3 eV on Co)", "program": "dft", "known_error": "On oxides and halides with a U in our tests, it told rightly whether a magnet has a net moment or is an antiferromagnet in 158 of 184, missed measured ordered moments by 0.3 μB on average, and gave an order to 10 of 11 that really have none. Its competing phases and elements may have used any of our builds. Put on one zero, their energies agreed within 0.13 meV per atom in nine of ten, but about one magnetic run in fifty ended in another state."}, "notes": ["The moments are spins alone, and a site's is that within a sphere whose radius is about 0.4 of its atom's shortest bond.", "A label such as Cl1 counts that element's sites, in the structure's order.", "In our tests on five chlorides and bromides, the gap in r²SCAN with a U was up to 1.5 eV too narrow."], "caution": "Some of these results are doubtful; see the notes after them.", "values": {"magnetic_order": "antiferromagnetic", "kind_of_order_is_decided_in_this_method": true, "net_moment_μB_per_formula_unit": 0.0, "site_moments_μB": {"Co": [2.56, -2.56], "Cl1": [0.05, -0.05], "Cl2": [0.04, -0.04], "Cl3": [0.05, -0.05]}, "list_of_orders": [{"order": "spins opposed in half of the Co–Co pairs at 5.34 Å, half at 5.79 Å, all at 6.14 Å and half at 6.47 Å", "energy_meV_per_magnetic_atom": -1.0}, {"order": "spins opposed in all of the Co–Co pairs at 5.34 Å, none at 5.79 Å, all at 6.14 Å and all at 6.47 Å", "energy_meV_per_magnetic_atom": -0.9}, {"order": "the ground state's order (spins opposed in all of the Co–Co pairs at 5.34 Å, all at 5.79 Å, none at 6.14 Å and all at 6.47 Å)", "energy_meV_per_magnetic_atom": -0.9}, {"order": "spins opposed in half of the Co–Co pairs at 5.34 Å, half at 5.79 Å, none at 6.14 Å and half at 6.47 Å", "energy_meV_per_magnetic_atom": -0.9}, {"order": "parallel spins", "energy_meV_per_magnetic_atom": 0}]}, "structure": {"cell": {"a": 6.139, "b": 6.967, "c": 8.864, "beta": 107.78}, "sites": [["Rb", "2e", 0.241, 0.25, 0.4308], ["Ag", "2e", 0.32, 0.25, 0.9691], ["Co", "2e", 0.704, 0.25, 0.8196], ["Cl", "2e", 0.8488, 0.25, 0.6138], ["Cl", "2e", 0.9654, 0.25, 0.0616], ["Cl", "4f", 0.4526, -0.0014, 0.7817]], "relaxed_in": "r²SCAN+U+rVV10 (U = 2.3 eV on Co)", "starting_structure": "a calculated one from the Alexandria database"}, "ground_state": {"method": "r²SCAN+U+rVV10", "program": "dft", "energy_above_hull_meV_per_atom": 39}, "notes_on_the_results": {"notes": ["By their coarse meshes of k-points, the list's energies can be several meV off.", "Spins are opposed in all of the Co–Co pairs at 5.34 Å and in all at 5.79 Å. The spins form alternating (010) layers, 3.5 Å apart.", "This is the lowest state found from 11 collinear starts. The list's distances and energies, per Co, are from rougher runs with fewer k-points, on the structure relaxed from parallel spins. With the full k-points, and relaxed only where that promised a gain, this state lies 0.9 meV per Co below parallel spins. Relaxing this order promised next to no gain, so its structure is the one to which the parallel start relaxed. The order that is lowest in the list has no final run to set against this one, so the pattern of the opposed spins is in doubt. The list leaves out further states, from −0.7 up.", "The electrons with a U may settle in several states, and this is the lowest that a search found in this cell."]}}